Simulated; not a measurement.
{"formula": "La3Zn3Ge2SbO14", "space_group": "P321", "property": "spontaneous polarisation and its reversal", "method": {"name": "the symmetry of the structure as r²SCAN relaxed it, within 0.03 Å", "program": "dft", "known_error": "A shallow polar well can be lost in this method, as that of SbSI, a real ferroelectric, was in our tests."}, "notes": ["The values leave out spin–orbit coupling.", "The remaining notes are on the crystal's structure and ground state.", "The gap in r²SCAN is typically 20 to 30% too narrow, by our tests."], "values": {"spontaneous_polarisation_μC_per_cm2": 0}, "structure": {"cell": {"a": 8.328, "c": 5.238}, "sites": [["La", "3e", 0.4213, 0, 0], ["Zn", "3f", 0.7633, 0, 0.5], ["Ge", "2d", "1/3", "2/3", 0.5502], ["Sb", "1a", 0, 0, 0], ["O", "2d", "1/3", "2/3", 0.2169], ["O", "6g", 0.0837, 0.2238, 0.2192], ["O", "6g", 0.1516, 0.6811, 0.6994]], "relaxed_in": "r²SCAN", "starting_structure": "a measured one from the Crystallography Open Database"}, "ground_state": {"method": "r²SCAN", "program": "dft", "energy_above_hull_meV_per_atom": 3, "magnetic_order": "none"}, "notes_on_the_results": {"notes": ["The polar starting structure relaxes into one that isn't polar, and so has nothing to reverse.", "The remaining notes are on the crystal's structure and ground state.", "The crystal's relaxation began in space group C2 with 23 atoms in the primitive cell, and ended within 0.03 Å of the higher symmetry of space group P321."]}}